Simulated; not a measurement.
{"property": "core-level binding energies and their shifts (XPS)", "surface": "bare α-Al₂O₃(0001)", "species": "BMe3 (trimethylborane), adsorbed whole. 1 of its C is bonded to 1 Al of the surface; its B is bonded to 1 O of the surface.", "structure_from": "r²SCAN+rVV10 in our DFT code relaxed it, after a search with a learned potential. It's the lowest structure found in which the adsorbate stays whole, and its reactions, which may lead lower, weren't searched for. In that functional it lies at -0.92 eV from the clean slab and the free adsorbate.", "series": ["Core levels after adsorption of compounds of B on bare α-Al₂O₃(0001), changing the ligands", "Core levels after adsorption of the compounds MMe3 on bare α-Al₂O₃(0001), changing the central atom M", "Core levels after adsorption of BMe3 on bare oxides, changing the oxide", "Core levels after adsorption of BMe3 on α-Al₂O₃(0001), changing how the surface is ended"], "slab": "The slab was cut from the bulk crystal, with 4 Al–O₃–Al layers, of which the lowest is held. Its back is bare and relaxed. Here its cell has 56 Al, 84 O, B, 3 C and 9 H in all, on 1.37 nm², which makes 0.73 of the added species per nm².", "definition": "A binding energy is the energy that takes one electron out of that atom's core shell, with the other electrons relaxed and the nuclei held, as in the main line of an X-ray photoelectron spectrum (XPS). It counts from the clean face's vacuum level, with the substrate's own lines held where they are on the clean face, as spectra are aligned in practice. A measured spectrum counts from the sample's Fermi level, and so lies several eV lower, so it's the distances between the lines here, the substrate's included, that compare with one. A shift is this line less the other, so that a positive one is a higher binding energy. Its initial-state part is the change in the depth of the shell's Kohn–Sham level without a hole, and its final-state part is the rest, which is negative where the hole is better screened. Satellites, multiplets and vibrations are left out.", "method": "Plane-wave PAW DFT in VASP 6.6.1, in r²SCAN, HSE06 and PBEsol, all on that one structure, with a cutoff of 450 eV, real-space projectors, Gaussian smearing of 0.05 eV, the Γ point, and the Coulomb kernel cut off across the vacuum. The PAW files are Al_GW, O, B, C and H. Each energy is the difference of two self-consistent total energies, with and without the hole (ΔSCF). The hole is spherical and has no spin, and the rest of the core is frozen. The runs have no spin. The electron leaves the slab. Our own classical correction turns the thin slab, with a hole in every cell, into a thick solid with one hole. It treats the hole as a charge in a layered dielectric (after Komsa and Pasquarello, Phys. Rev. Lett. 110, 095505, 2013), whose permittivity is the slab's own answer to a field in r²SCAN. With a hole the bands' fillings are held, with few or no empty bands, so VASP's warnings of too few bands and of their order are expected. The energy is minimised until a step gains under 3 meV, or for at most 16 steps (twice, if those still gain over 30), in PBEsol from the ground state's orbitals, and then in each other functional from the last one's. That aims at the state which grows out of the ground state, though where the hole pulls an empty level down, electrons can drift into it. Charges are Bader's, from critic2, and count the hole's own. They're only a rough guide to a shift, since a hole makes its atom's basin swell, and the border between two atoms of one element moves easily. So a species' gain of Bader electrons overstates what the hole draws from the slab, most of all where its atom is bonded to the surface. A bond here is a distance within about 0.4 Å of the sum of two covalent radii.", "scale": "The calculation gives only differences, so each functional is made to match one measured line of each element, which no shift depends on: B 1s at 199.98 eV in BCl3 gas (as given by Beach, 1985); C 1s at 290.84 eV in CH4 gas (as given by Wang and Chong, 2025); O 1s at 539.9 eV in H2O gas (as given by Ozaki et al., 2016); Al 2p3/2 at 72.7 eV from the Fermi level in aluminium (as given by Preobrajenski et al., 2021), with HSE06 made to match r²SCAN on AlCl3 gas instead. ", "known_errors": "Our lab check was on OH, water and small molecules on oxides, half of them on TiO₂. r²SCAN missed 14 measured shifts between two lines of one element in one sample by 0.30 eV on average, or 11% of their mean size (HSE06 by 0.31 eV and PBEsol by 0.29 eV), and by 1.1 at most, and had the right sign in 14 of the 14 of 0.2 eV or more. It missed 4 distances between lines of unlike elements by 0.34 eV on average, or 0.16% (HSE06 by 0.26 eV and PBEsol by 0.53 eV), and by 0.5 at most. That met our own marks. It had no case like this one, with such a species on this sort of substrate, so these values' errors may be larger. The scale of Al is set in a metallic crystal, and carries over to other materials less well. On such scales r²SCAN's binding energies of gases were off from measurements by -0.1 to +0.1 eV for Sn, -1.2 to -0.3 eV for Ti, -1.1 to -0.3 eV for Cr, +0.3 to +0.4 eV for Fe and +0.2 to +0.9 eV for Co (at most 0.3%), and no other element was tested. A distance between such a line and another element's has that error too, and shifts between like compounds should be surer. On the molecules by which we chose the PAW files, r²SCAN's shifts differed on average from those of all-electron PySCF, whose whole core relaxes, by 0.10 eV for B (3%; 5 molecules; 0.12 eV in the final-state part alone), 0.05 eV for C (1%; 10 molecules; 0.03 eV in the final-state part alone), 0.03 eV for O (2%; 8 molecules; 0.05 eV in the final-state part alone) and 0.15 eV for Al (6%; 6 molecules; 0.09 eV in the final-state part alone). In tests on a few insulators and semiconductors, a line moved by 0.03 eV on average and 0.16 at most with the holes twice as far apart, at the same coverage (21 holes, in PBEsol); by 0.03 eV on average and 0.10 at most with a thicker slab (9 holes, in PBEsol); by 0.01 eV on average and 0.08 at most with a finer k-mesh (15 holes, in PBEsol); by 0.03 eV on average and 0.13 at most with a cutoff of 600 eV and exact projectors (9 holes, in r²SCAN). Between our thin slabs of one compound, the distance of the substrate's own lines from each other varies by up to about 0.4 eV (0.7 in SrTiO₃). No shift of a surface species from a free molecule was checked against measurements, and such a one also has the error of the face's vacuum level. The lines are for this coverage, and include the field of the species in the other cells. In three PBEsol tests outside metals, a quarter of the coverage moved a line by 0.14 to 0.37 eV, or 14 to 27% of the species' change to the vacuum level. A line also depends on its structure: bonds 0.02 Å shorter moved one molecule's Hf 4f by 0.22 eV.", "substrate": {"about": "Its own lines are of a hole on one atom near the clean slab's middle, which is only 3 Å under its outermost atoms, moved by their initial-state shifts to the mean of that element's atoms there.", "binding_energy_eV": {"Al 2p3/2": {"r²SCAN": 78.69, "HSE06": 78.57, "PBEsol": 78.47}, "O 1s": {"r²SCAN": 535.34, "HSE06": 535.24, "PBEsol": 535.46}}, "electronic_permittivity_in_the_slab's_middle_in_r²SCAN": 3.2, "change_of_the_vacuum_level_from_the_clean_face's_in_r²SCAN_eV": -0.18}, "lines": [{"line": "B 1s", "atom": "B1", "which_is": "B in BMe3, bonded to 3 C, and to O of the surface", "atoms_like_it_with_itself": 1, "bond_lengths_ang": {"C": [1.61, 1.62, 1.72], "surface O": [1.67]}, "height_over_the_clean_face's_outermost_heavy_atom_ang": 1.7, "binding_energy_eV": {"r²SCAN": 195.12, "HSE06": 194.98, "PBEsol": 195.32}, "shifts": [{"from": "free BMe3's B bonded to 3 C", "eV": {"r²SCAN": -0.8, "HSE06": -0.87, "PBEsol": -0.84}, "initial-state_part_in_r²SCAN_eV": 0.88, "final-state_part_in_r²SCAN_eV": -1.68}], "in_r²SCAN": {"bader_charge_without_and_with_the_hole_e": [1.99, 0.35], "species'_gain_of_bader_electrons_with_the_hole": 0.42, "correction_for_the_hole's_images_already_included_eV": 2.43}}, {"line": "C 1s", "atom": "C2", "which_is": "C in BMe3, bonded to 3 H and B, and to Al of the surface", "atoms_like_it_with_itself": 1, "bond_lengths_ang": {"H": [1.09, 1.09, 1.12], "B": [1.72], "surface Al": [2.13]}, "height_over_the_clean_face's_outermost_heavy_atom_ang": 2.3, "binding_energy_eV": {"r²SCAN": 289.72, "HSE06": 289.73, "PBEsol": 289.78}, "shifts": [{"from": "free BMe3's C bonded to 3 H and B", "eV": {"r²SCAN": -0.17, "HSE06": -0.18, "PBEsol": -0.17}, "initial-state_part_in_r²SCAN_eV": 1.11, "final-state_part_in_r²SCAN_eV": -1.28}], "in_r²SCAN": {"bader_charge_without_and_with_the_hole_e": [-0.8, -1.44], "species'_gain_of_bader_electrons_with_the_hole": 0.13, "correction_for_the_hole's_images_already_included_eV": 2.48}}, {"line": "C 1s", "atom": "C3", "which_is": "C in BMe3, bonded to 3 H and B", "atoms_like_it_with_itself": 1, "bond_lengths_ang": {"H": [1.09, 1.09, 1.1], "B": [1.62]}, "height_over_the_clean_face's_outermost_heavy_atom_ang": 2.3, "binding_energy_eV": {"r²SCAN": 288.5, "HSE06": 288.5, "PBEsol": 288.54}, "shifts": [{"from": "free BMe3's C bonded to 3 H and B", "eV": {"r²SCAN": -1.39, "HSE06": -1.41, "PBEsol": -1.4}, "initial-state_part_in_r²SCAN_eV": -0.17, "final-state_part_in_r²SCAN_eV": -1.22}], "in_r²SCAN": {"bader_charge_without_and_with_the_hole_e": [-0.57, -1.35], "species'_gain_of_bader_electrons_with_the_hole": 0.11, "correction_for_the_hole's_images_already_included_eV": 2.5}}, {"line": "C 1s", "atom": "C4", "which_is": "C in BMe3, bonded to 3 H and B", "atoms_like_it_with_itself": 1, "bond_lengths_ang": {"H": [1.09, 1.1, 1.12], "B": [1.61]}, "height_over_the_clean_face's_outermost_heavy_atom_ang": 2.3, "binding_energy_eV": {"r²SCAN": 289.21, "HSE06": 289.22, "PBEsol": 289.23}, "shifts": [{"from": "free BMe3's C bonded to 3 H and B", "eV": {"r²SCAN": -0.67, "HSE06": -0.69, "PBEsol": -0.72}, "initial-state_part_in_r²SCAN_eV": 0.64, "final-state_part_in_r²SCAN_eV": -1.31}], "in_r²SCAN": {"bader_charge_without_and_with_the_hole_e": [-0.56, -1.3], "species'_gain_of_bader_electrons_with_the_hole": 0.13, "correction_for_the_hole's_images_already_included_eV": 2.48}}, {"line": "O 1s", "atom": "O5", "which_is": "surface O bonded to 3 Al, and to B of the species", "atoms_like_it_with_itself": 1, "bond_lengths_ang": {"Al": [1.77, 1.9, 2.08], "species B": [1.67]}, "height_over_the_clean_face's_outermost_heavy_atom_ang": 0.1, "binding_energy_eV": {"r²SCAN": 536.43, "HSE06": 536.36, "PBEsol": 536.55}, "shifts": [{"from": "the substrate's own line", "eV": {"r²SCAN": 1.09, "HSE06": 1.12, "PBEsol": 1.09}, "initial-state_part_in_r²SCAN_eV": 1.02, "final-state_part_in_r²SCAN_eV": 0.07}], "in_r²SCAN": {"bader_charge_without_and_with_the_hole_e": [-1.64, -0.96], "correction_for_the_hole's_images_already_included_eV": 2.26}}, {"line": "Al 2p3/2", "atom": "Al6", "which_is": "surface Al bonded to 3 O, and to C of the species", "atoms_like_it_with_itself": 1, "bond_lengths_ang": {"O": [1.7, 1.7, 1.77], "species C": [2.13]}, "height_over_the_clean_face's_outermost_heavy_atom_ang": 0.3, "binding_energy_eV": {"r²SCAN": 79.05, "HSE06": 78.98, "PBEsol": 78.89}, "shifts": [{"from": "the substrate's own line", "eV": {"r²SCAN": 0.36, "HSE06": 0.41, "PBEsol": 0.42}, "initial-state_part_in_r²SCAN_eV": 0.06, "final-state_part_in_r²SCAN_eV": 0.3}], "in_r²SCAN": {"bader_charge_without_and_with_the_hole_e": [2.47, 2.91], "correction_for_the_hole's_images_already_included_eV": 2.26}}], "agreement_of_the_functionals": {"shifts_whose_sign_they_agree_on": 6, "shifts_whose_sign_they_disagree_on": 0, "their_mean_span": "0.04 eV, or 6% of the shifts' mean size"}, "clean_face's_top_atoms'_binding_energies_in_r²SCAN_eV": ["Al bonded to 3 O, 0.0 Å deep: 79.04", "O bonded to 3 Al, 0.1 Å deep: 535.48", "Al bonded to 6 O, 1.0 Å deep: 78.19", "Al bonded to 6 O, 1.3 Å deep: 78.65"], "structure": {"about": "In Å, with z along the outward normal. The atoms with lines are numbered, and the rest of the species and the slab's nearest atoms follow.", "cell_ang": [[12.576, 0.0, 0.0], [-6.288, 10.891, 0.0], [0.0, 0.0, 21.0]], "atoms": ["B1 0.00 0.00 0.00", "C2 -1.10 1.17 0.62", "C3 -0.47 -1.43 0.58", "C4 1.46 0.36 0.60", "O5 -0.09 0.19 -1.66", "Al6 -1.71 0.84 -1.39", "H 1.39 0.35 1.69", "H 1.91 1.31 0.29", "H 2.21 -0.45 0.43", "H -0.40 -1.37 1.67", "H -1.50 -1.72 0.35", "H 0.20 -2.24 0.27", "H -0.98 0.93 1.67", "H -2.21 1.09 0.54", "H -0.84 2.21 0.47", "O -1.95 2.44 -1.91", "O -2.93 -0.25 -1.87", "Al 1.01 1.30 -2.74", "Al 0.13 -1.33 -3.08", "Al 2.81 -0.75 -1.58", "O 2.55 0.88 -1.94", "O -1.03 -2.24 -1.96", "O 1.53 -1.82 -1.91", "O 1.27 -0.14 -4.01", "O 0.62 2.82 -1.85", "Al -0.77 -3.88 -1.71", "O -0.37 1.76 -3.98", "O -1.44 -0.82 -4.02", "Al -3.46 2.86 -2.75", "O -4.58 1.76 -1.86", "Al -2.56 -1.77 -2.75", "O -3.20 1.42 -4.04", "Al -0.78 3.37 -3.01", "Al -4.35 0.28 -3.01", "O 0.81 -4.46 -1.87", "O 4.37 -1.34 -1.86", "O -3.68 -2.89 -1.88", "Al 1.92 3.91 -1.79", "O 3.49 3.31 -1.88"]}, "run_times": ["the ground state of a slab in VASP, in PBEsol and then r²SCAN and then HSE06, with its answer to a field (153 atoms): 1,543 s on 16 vCPUs (Intel Xeon).", "a core hole of a slab in VASP, in PBEsol and then r²SCAN and then HSE06, 6 runs (153 atoms): 851 to 1,003 s each on 16 vCPUs (AMD EPYC, Intel Xeon)."]}